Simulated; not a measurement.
{"subject": "a clean grain boundary", "material": "Ir (fcc)", "boundary": "Σ99 (557)[1-10] symmetric tilt boundary", "method": "Plane-wave PAW DFT in our DFT code, at 0 K, without vibrations or spin–orbit coupling. The cell is a periodic bicrystal of 60 atoms, with two equivalent boundaries about 12 Å apart. r²SCAN relaxed its atoms (to 0.01 eV/Å, from a shaken start in place of the program's test for saddles) and its third vector, with the other two held at r²SCAN's bulk lattice. The boundary's energy is the bicrystal's excess over the perfect crystal, on the same k-points in the plane. The work of separation is the energy to part one boundary into two faces in the same repeat, so it has no plastic work and no larger reconstruction. The faces are as the cut leaves them, and may keep part of the boundary. r²SCAN relaxed the faces on a coarser mesh, and their energy is on the bicrystal's. The values in PBEsol and RPBE are single points on r²SCAN's structures, scaled evenly to each method's own bulk volume. The bicrystal's mesh has 96 k-points, a Gaussian smearing of 0.15 eV is extrapolated to none, and the smooth cutoff's middle is 570 eV in r²SCAN, 450 eV in PBEsol and 450 eV in RPBE. The search for lower electronic states was on for these energies.", "search": "Potentials only proposed the structures. 6,288 trials, many with annealing, varied the grains' slide and the boundary's number of atoms, in repeats of up to 2 coincidence cells. Most ran on the learned potential NEP89, and the learned potential PET-MAD ranked the best. The first two searches, which were independent, did not end on the same energy. r²SCAN relaxed 5 candidates, and this is the lowest that ended soundly, or the simplest within 0.003 J/m² plus 0.7% of it. The cut is the weakest that the potential found among 48 flat and wavy ones, with the two weakest compared in r²SCAN.", "lab_check": "This sort missed its lab check, of clean boundaries in metals. The median of three of our higher-energy boundaries stood for a polycrystal. The energies were measured hot, and ours are at 0 K. Works of separation are unchecked.", "our_tests": "These are of samples from all our crystals. Of 62 boundaries searched again, about three times as long and from other seeds, 4 fell by 3 to 5% in energy and no other by over 1%. In 30, grains 1.7 times as thick changed the energy by 1.3% on average (at most 6.5%), and the excess volume by 0.03 Å (10% of its mean). Relaxing 13 again, with no symmetry and the program's own tolerances and test for saddles, left 12 within 0.5%, while one grain of the other transformed. On six, VASP's r²SCAN was within 3% of our DFT code's in the work of separation, and in the energy within 4%, or 0.003 J/m² for a twin of 0.02.", "doubts": ["Some of these results are doubtful; see the notes after them."], "geometry": {"relation": "The upper grain is the lower one turned by 180° about the boundary's normal.", "disorientation_deg": 62.6, "lower_grain's_directions": {"x": "[1-10]", "y": "[7 7 -10]"}, "r²SCAN_lattice_constants_A": [3.845, 3.845, 3.845], "in_series": ["symmetric tilt about [1-10], at 90.6° (the tilt angle, which is 0° on (001))"]}, "boundary_energy_J_m2": {"r²SCAN": 1.514, "PBEsol": 1.604, "RPBE": 1.366}, "work_of_separation_J_m2": {"r²SCAN": 4.07, "PBEsol": 4.32, "RPBE": 3.26}, "agreement": "The methods agree on the sign of the boundary's energy, and span 16% of r²SCAN's value. The methods agree on the sign of the work of separation, and span 26% of r²SCAN's value.", "r²SCAN_form": {"about": "A bond joins atoms within 3.28 Å. An atom is disturbed if its nearest shells, of twelve or more atoms, lie, as a root mean square, over a tenth of the shortest bond from their places in either grain. A hole's radius is the distance from its middle to the nearest nucleus. Counts are for one boundary.", "excess_volume_A3_per_A2": 0.25, "repeat_in_coincidence_cells": 1, "repeat's_area_A2": 36.8, "the_boundary's_plane_is": "no mirror or glide plane", "disturbed_atoms_per_nm2": 35.4, "net_bonds_missing_per_nm2": 16.3, "bonds_cut_in_separation_per_nm2": 43.5, "shortest_distances_A": {"bicrystal": {"Ir–Ir": 2.57}, "bulk": {"Ir–Ir": 2.72}}, "roomiest_hole's_radius_A": {"bicrystal": 2.13, "bulk": 1.92}}, "r²SCAN_sites": {"about": "The 12 most disturbed of the boundary's unlike sites, and then the bulk's.", "columns": ["element", "height_over_the_boundary_A", "in_each_repeat", "bonds", "shortest_bond_A", "mean_bond_A", "voronoi_volume_A3", "bader_charge_e"], "rows": [["Ir", 1.39, 1, 11, 2.6, 2.7, 14.5, -0.06], ["Ir", 0.52, 1, 10, 2.57, 2.63, 14.1, 0.01], ["Ir", -0.53, 1, 11, 2.6, 2.7, 14.4, 0.01], ["Ir", 0.22, 1, 10, 2.69, 2.77, 16.3, 0.03], ["Ir", -1.88, 1, 12, 2.66, 2.73, 14.3, 0.0], ["Ir", -1.33, 1, 11, 2.58, 2.69, 14.5, -0.02], ["Ir", -1.72, 1, 12, 2.57, 2.73, 14.3, -0.04], ["Ir", 1.67, 1, 12, 2.63, 2.76, 14.9, -0.04], ["Ir", 2.1, 1, 11, 2.62, 2.74, 15.5, 0.01], ["Ir", -2.26, 1, 11, 2.63, 2.71, 14.8, 0.0], ["Ir", 0.52, 1, 12, 2.68, 2.76, 14.9, 0.02], ["Ir", -0.66, 1, 12, 2.69, 2.79, 15.6, 0.03], ["Ir", "bulk", null, 12, 2.72, 2.72, 14.2, 0.0]]}, "r²SCAN_other_forms": [{"repeat_in_coincidence_cells": 1, "boundary_energy_J_m2": 1.521, "excess_volume_A3_per_A2": 0.26}, {"repeat_in_coincidence_cells": 1, "boundary_energy_J_m2": 1.526, "excess_volume_A3_per_A2": 0.28}], "r²SCAN_structure": {"about": "The relaxed bicrystal, in Cartesian Å. One boundary lies at z = 11.84, and the other at about 0.", "cell": [[2.719, 0.0, 0.0], [-1.359, 13.526, 0.0], [0.0, 0.0, 23.687]], "atoms": ["Ir 0.00 12.46 0.22", "Ir 0.00 1.31 0.52", "Ir 1.36 3.62 0.52", "Ir 1.36 10.46 1.39", "Ir 0.00 7.94 1.67", "Ir 1.36 5.71 2.10", "Ir 0.00 3.40 2.69", "Ir 1.36 1.03 2.88", "Ir 1.36 12.30 3.24", "Ir 0.00 9.97 3.65", "Ir 1.36 7.66 4.05", "Ir 0.00 5.33 4.45", "Ir 1.36 2.95 4.94", "Ir 0.00 0.67 5.24", "Ir 0.00 11.89 5.54", "Ir 1.36 9.55 5.97", "Ir 0.00 7.23 6.38", "Ir 1.36 4.92 6.73", "Ir 0.00 2.59 7.26", "Ir 1.36 0.26 7.57", "Ir 1.36 11.48 7.84", "Ir 0.00 9.15 8.26", "Ir 1.36 6.82 8.72", "Ir 0.00 4.52 9.07", "Ir 1.36 2.19 9.58", "Ir 1.36 13.46 9.96", "Ir 0.00 11.15 10.12", "Ir 1.36 8.72 10.51", "Ir 0.00 6.48 11.18", "Ir 1.36 4.17 11.31", "Ir 1.36 1.06 12.06", "Ir 1.36 12.21 12.36", "Ir 0.00 9.90 12.37", "Ir 0.00 3.07 13.23", "Ir 1.36 5.59 13.52", "Ir 0.00 7.81 13.94", "Ir 1.36 10.13 14.54", "Ir 0.00 12.49 14.72", "Ir 0.00 1.23 15.08", "Ir 1.36 3.55 15.49", "Ir 0.00 5.87 15.89", "Ir 1.36 8.19 16.29", "Ir 0.00 10.58 16.79", "Ir 1.36 12.86 17.09", "Ir 1.36 1.64 17.39", "Ir 0.00 3.97 17.81", "Ir 1.36 6.30 18.22", "Ir 0.00 8.61 18.58", "Ir 1.36 10.94 19.10", "Ir 0.00 13.26 19.41", "Ir 0.00 2.05 19.68", "Ir 1.36 4.38 20.10", "Ir 0.00 6.71 20.56", "Ir 1.36 9.01 20.91", "Ir 0.00 11.34 21.42", "Ir 0.00 0.06 21.80", "Ir 1.36 2.38 21.97", "Ir 0.00 4.81 22.36", "Ir 1.36 7.05 23.03", "Ir 0.00 9.36 23.15"]}, "notes_on_the_results": {"doubts": ["Few or none of the search's random starts led straight to this form, so a lower one may well exist."]}, "run_times": ["search for the boundary's low forms, on the learned potential NEP89 (in LAMMPS) and the learned potential PET-MAD, 4 runs: 256 to 982 s each on 16 vCPUs (AMD EPYC, Intel Xeon).", "r²SCAN relaxation of the bulk, in our DFT code (1 atoms): 14 s on 16 vCPUs (AMD EPYC).", "r²SCAN relaxation of one form of the boundary, with single points of it and of the perfect crystal, in our DFT code, 5 runs (60 to 118 atoms): 272 to 760 s each on 16 vCPUs (AMD EPYC).", "r²SCAN single points of the bicrystal and the perfect crystal, in our DFT code, 3 runs (60 to 64 atoms): 1,436 to 2,560 s each on 16 vCPUs (AMD EPYC).", "search for the weakest cut, on the learned potential PET-MAD (60 atoms): 85 s on 16 vCPUs (AMD EPYC).", "r²SCAN relaxation and single point of the cleaved cell, in our DFT code, 2 runs (60 atoms): 2,124 to 2,158 s each on 16 vCPUs (AMD EPYC).", "PBEsol relaxation of the bulk, in our DFT code (1 atoms): 16 s on 16 vCPUs (AMD EPYC).", "PBEsol single points of the bicrystal and the perfect crystal, in our DFT code (60 atoms): 531 s on 16 vCPUs (AMD EPYC).", "PBEsol single point of the cleaved cell, in our DFT code (60 atoms): 877 s on 16 vCPUs (AMD EPYC).", "RPBE relaxation of the bulk, in our DFT code (1 atoms): 12 s on 16 vCPUs (AMD EPYC).", "RPBE single points of the bicrystal and the perfect crystal, in our DFT code (60 atoms): 421 s on 16 vCPUs (AMD EPYC).", "RPBE single point of the cleaved cell, in our DFT code (60 atoms): 847 s on 16 vCPUs (AMD EPYC)."]}